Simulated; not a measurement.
{"formula": "Al11O15N", "space_group": "P1", "property": "point defect", "of": {"defect": "Al on N's site"}, "method": {"name": "DD-RSH-CAM supercell at one k-point, with the atoms held where r²SCAN left them after a search in PBEsol, and corrected for its size", "program": "VASP 6.6.1, with our DFT code for the band gap and the permittivities, and pydefect 0.10.1 for the correction"}, "notes": ["Charges from +4 to −2 were calculated, in a supercell of 108 atoms whose images lie 11.1 Å apart. There, at one mean-value k-point, away from Γ, VASP relaxed 24 defect structures with PBEsol, and then, with r²SCAN, the best at each charge that the defect held. A relaxation stops, often at its first step in the second functional, once it is predicted to gain under 4 meV more in the first or 8 meV in the second, and that gain is counted. One that runs out of steps may have up to 50 meV left. The size correction (after Kumagai and Oba) uses a static permittivity of 8.5 to 9.1 by axis.", "But for a few atoms, the crystal's cell is nearly 2 copies of a smaller one. The smaller cell's bands and phonon branches are folded into this one's zone, so a gap may be direct, or a state or mode lie at Γ, only by that folding.", "The remaining notes are on the crystal's structure and ground state.", "The gap in r²SCAN is typically 20 to 30% too narrow, by our tests."], "caution": "Some of these results are doubtful; see the notes after them.", "structure": {"cell": {"a": 5.58, "b": 5.642, "c": 7.872, "alpha": 89.85, "beta": 88.84, "gamma": 89.77}, "sites": [["Al", "1a", 0, 0, 0], ["Al", "1a", 0.0009, 0.4875, 0.0002], ["Al", "1a", 0.0145, 0.2455, 0.6168], ["Al", "1a", 0.0311, 0.7396, 0.3555], ["Al", "1a", 0.2668, 0.2421, 0.2382], ["Al", "1a", 0.2721, 0.7498, 0.7372], ["Al", "1a", 0.5007, 0.745, 0.1191], ["Al", "1a", 0.5196, 0.236, 0.8568], ["Al", "1a", 0.5343, 0.002, 0.4844], ["Al", "1a", 0.5328, 0.4884, 0.4743], ["Al", "1a", 0.7596, 0.7499, 0.738], ["O", "1a", 0.0163, 0.9745, 0.7453], ["O", "1a", 0.0171, 0.5157, 0.7461], ["O", "1a", 0.035, 0.4869, 0.2278], ["O", "1a", 0.0365, 0.9951, 0.2283], ["O", "1a", 0.242, 0.7405, 0.978], ["O", "1a", 0.2484, 0.2436, 0.9927], ["O", "1a", 0.2812, 0.2465, 0.4818], ["O", "1a", 0.283, 0.7342, 0.4968], ["O", "1a", 0.497, 0.4889, 0.245], ["O", "1a", 0.4975, 0.9958, 0.2508], ["O", "1a", 0.5161, 0.5079, 0.7297], ["O", "1a", 0.7531, 0.2488, 0.4987], ["O", "1a", 0.7619, 0.7383, 0.4896], ["O", "1a", 0.7754, 0.7425, 0.9853], ["O", "1a", 0.7877, 0.2458, 0.972], ["N", "1a", 0.5149, 0.9737, 0.727]], "relaxed_in": "r²SCAN", "starting_structure": "a calculated one from the Materials Project"}, "values": {"stable_charges": null, "transition_levels": null}, "ground_state": {"method": "r²SCAN", "program": "our DFT code", "energy_above_hull_meV_per_atom": 53, "magnetic_order": "none"}, "notes_on_the_results": {"notes": ["VASP then ran DD-RSH-CAM on seven of the defect's structures and on the perfect cell, with the atoms held. Those are the states that were stable in r²SCAN or might become so, and the hybrid hasn't tested any other charge. The valence-band top is the perfect cell's highest level, moved by r²SCAN's step from its k-point to the true top, and the gap of 7.7 eV is DD-RSH-CAM's by our DFT code. DD-RSH-CAM's share of exact exchange falls from 100% at short range to 32% at long range, which is the inverse of the crystal's electronic permittivity, and is half way between at 0.3 Å.", "Its levels in DD-RSH-CAM aren't settled, since not every run finished soundly.", "Counting from the valence-band top, the study from r²SCAN's energies, in HSE06's gap of 6.0 eV, has (+4/+3) at 4.23 eV; (+3/+1) at 4.92 eV; (+1/0) at 5.15 eV; (0/−1) at 5.79 eV. That puts (+4/+3) 1.73 eV, (+3/+1) 1.03 eV, (+1/0) 0.81 eV and (0/−1) 0.17 eV below HSE06's conduction-band bottom.", "These further numbers aren't settled. By DD-RSH-CAM's own states, at +4 and +3, (+4/+3) lies 2.28 eV below the conduction-band bottom."], "on_the_method": {"known_error": "This sort of defect wasn't checked systematically, but donors' levels deeper than 0.1 eV were 0.4 eV from measured ones on average, and anion vacancies' 0.2 eV."}}, "run_times": {"this_property": ["Our DFT code, r²SCAN DFPT permittivity and Born charges with their ground state (27 atoms, 36 k-points, further k-points of its own for the field's response): 20 s on 16 vCPUs (AMD EPYC).", "Our DFT code, RPA@r²SCAN dielectric matrix at one q-point with its ground state (27 atoms, 2 k-points, 1,034 empty bands, 150 eV screening cutoff): 26 s on 16 vCPUs (AMD EPYC).", "Our DFT code, DD-RSH-CAM single point (27 atoms, 24 k-points): 88 s on 16 vCPUs (AMD EPYC).", "Our DFT code, DD-RSH-CAM's screened stand-in single point with band energies (27 atoms, 24 k-points, bands at 1 k-point): 1.9 min on 16 vCPUs (AMD EPYC).", "Our DFT code, r²SCAN single point (27 atoms, 36 k-points): 31 s on 4 vCPUs (Intel Xeon Platinum 8375C).", "Our DFT code, HSE06 single point with band energies (27 atoms, 24 k-points, bands at 1 k-point): 1.7 min on 16 vCPUs (AMD EPYC).", "Our DFT code, r²SCAN single point with band energies (27 atoms, 72 k-points, bands at 4 k-points): 13 s on 16 vCPUs (AMD EPYC).", "Our DFT code, r²SCAN DFPT Γ-point phonons, permittivity and Born charges with their ground state (27 atoms, 36 k-points, further k-points of its own for the field's response): 62 s on 16 vCPUs (AMD EPYC).", "pydefect, finite-size charge corrections, 29 runs: 2 to 3 s each on 4 vCPUs, summing to 65 s.", "Its runs, timed or not, include those on the perfect crystal, and the semilocal search for the defect's structures."]}}